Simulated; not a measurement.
{"title": "Selective deposition: H₂ [hydrogen] on what MoF₆ [molybdenum hexafluoride] leaves on β-Si₃N₄(0001) with 6.0 OH and 6.0 NH per nm²", "notation": "A star marks what is bound to the surface. Where an atom is called the face's, it may be the fragment's.", "series": [{"series": "Selective deposition: H₂ [hydrogen] on what MoF₆ [molybdenum hexafluoride] leaves on each surface", "what_changes": "the surface"}, {"series": "Selective deposition: H₂ [hydrogen] on what each precursor leaves on β-Si₃N₄(0001) with 6.0 OH and 6.0 NH per nm²", "what_changes": "the precursor"}, {"series": "Selective deposition: each co-reactant on what MoF₆ [molybdenum hexafluoride] leaves on β-Si₃N₄(0001) with 6.0 OH and 6.0 NH per nm²", "what_changes": "the co-reactant"}], "method": {"slab": "The slab was cut from the bulk crystal, with five atomic planes. Its lowest layers are held at the bulk's places, and their cut bonds are capped with H. Its top was annealed with the learned potential PET-MAD-S 1.6, and r²SCAN+rVV10 then chose among several forms. It carries the product of the fastest first reaction that was found, O–H* + MoF₆ → O–MoF₅* + HF. For this record DFT relaxed all but the 60 held atoms of the slab's 155 (MoSi₄₅N₆₀H₃₅O₉F₅), in a periodic cell of 13.16 by 13.16 Å at 120° (1.50 nm²) that is 30 Å high.", "dft": "Plane-wave PAW DFT, with a cutoff of 570 eV (around which the plane waves fade out), the Γ point alone, Gaussian smearing of 0.01 eV and a dipole correction. Each gas is one molecule in a box, at the same cutoff. Structures were converged on r²SCAN+rVV10's own forces, to 0.03 eV/Å unless a doubt says otherwise, by our optimiser, in which a learned potential only chooses the next point. Each energy is then a single point with a search for lower electronic states, magnetic ones included. The values in HSE06-D3(BJ), optB88-vdW and rev-vdW-DF2 are such single points on r²SCAN+rVV10's structures, and not those methods' own minima or saddles. ωB97M-V was run only where r²SCAN+rVV10 gives the slab a gap of over 1.2 eV in all the states concerned.", "search_for_poses": "The bound state is the lowest unreacted one that the searches for reactions met, so only places near the reacting sites were tried.", "search_for_reactions": "The sorts of reaction were chosen by rule, from the molecule's groups and the face's sites. Each was searched with the potential PET-MAD (PET-MAD-S 1.6, learned from r²SCAN without spin), with D3(BJ) added, from many docked starts at a few sites of each kind, by climbing from half-made bonds and by driving them. A second search with a learned potential proposed further paths. DFT followed the likeliest paths of the likeliest sorts, going by their tops and by how firmly their products are held. A product is its own path's, and a lower one may lie at another site. A saddle has a negative curvature in DFT, and was followed down on both sides. No barrier was searched for between the gas, the bound state and a path's own start. A lower path, or another reaction altogether, may exist.", "warnings": "The optimiser's points go through the program's interface for dynamics, which can warn of a trajectory's energy whenever the search jumps to an unrelated structure. A real change of electronic state at a given structure shows against its single point, and is then listed as a doubt.", "states": "All of these are r²SCAN+rVV10's, unless a key names another method. An atom's number is its place in the cell, and a bonded neighbour is any atom within about 1.3 times the sum of the covalent radii, which at a saddle can be a mere contact. Energies count from the surface before the step, with any arriving gas far away. An imaginary wavenumber is from DFT's curvature along a direction that the optimiser's model gave, so its size is a lower limit. A slab's gap and edges are those of the whole thin slab at its k-points, surface states and underside included, so they aren't the material's own. Where a molecule has no bound empty level, its LUMO is a state of its box. The dipole is the whole cell's, and is positive where its positive end is on top. Lists of vibrations hold the other atoms still, and so can give a smaller imaginary one. Positions are those of the molecule and the atoms that hold it, with the vacuum along +z."}, "known_errors": ["This method's transition states missed our check against measurements: r²SCAN+rVV10 put 18 of 19, mostly of small molecules on silicon and metals, lower against the gas than experiments do, and was off by 0.38 eV on average (76% of their mean size, or 3.7 decades in a rate at 250 °C), and rev-vdW-DF2 by 0.30 eV (59%). A second check judged r²SCAN+rVV10's mean errors by pass marks that we fixed beforehand. Its measurements are mostly of small molecules, and its desorptions mostly of weakly bound ones, near 200 K. The 55 free-energy barriers to desorption from metals were 22% off, mostly too high, which passes, but is no better than guessing one value for all (rev-vdW-DF2 was 30% off, mostly too low, and misses). Without Au and Ag r²SCAN+rVV10's error is 32%, which would miss. The 31 on bare oxides and graphite were 18% off, which passes (rev-vdW-DF2 was 29% off, and misses). The 20 prefactors of desorption were 1.5 decades off, mostly too high, which only just passes, but is no better than guessing one value for all. The 16 free-energy barriers to a first reaction on metals were 26% off, mostly too low, which misses (rev-vdW-DF2 was 26% off, mostly too low, and misses). The 14 free-energy barriers to a layer's decomposition on metals were 51% off, mostly too high, which misses, and is no better than guessing one value for all (rev-vdW-DF2 was 50% off, and misses). The worst was four times too high, in a perfect layer that left its fragments no free site, and 3 more layers gave no value. The 10 chances that a precursor reacts at a collision were 4.2 decades off, too high in 8, which misses, and is no better than guessing one value for all (rev-vdW-DF2 was 4.0 decades off, too high in 8, and misses). About half of those references are our estimates from the dose that saturates a face, whereas the calculation is for its best site. The 12 chances that H₂ or CH₄ reacts at a collision with a metal were 1.6 decades off, too high in 12, which passes (rev-vdW-DF2 was 1.0 decades off, too high in 10, and passes). The 43 full layers' densities were 27% off, which misses. On metals the outcome was right for 42 of 43 molecules that react on heating, and 18 of 27 that leave whole, which misses. Another 5 of its slowest cases hadn't ended. No rate was checked for a precursor of Mo, Ru or Hf, on a native oxide, or for any precursor on a layer.", "In r²SCAN+rVV10, 39 bound states moved by 0.02 eV on average (1% of the binding), and by 0.2 eV at most. The tops of 34 fastest reactions moved by 0.11 eV (11% of the barrier): four were lower by 0.1 to 0.5 eV, and three were higher, the worst by 0.8 and 1.2 eV. Once a slower reaction's top fell by 0.5 eV, which made it the fastest. Both searches share their potentials and their rules for sites, so they can miss the same path.", "Outside the rates, energies are electronic ones, extrapolated to no smearing, with no zero-point, thermal or entropy terms and no spin–orbit coupling. They hold for this slab and coverage, and the slab's size wasn't varied for this case.", "The face is one ideal slab, without steps, defects or impurities other than any that its description names, and it carries one such molecule in each cell.", "These are calculated steps on ideal slabs, and no forecast of whether or where a film grows, even where the methods agree. A rule that we built on such steps called 22 of 50 published cases of selective deposition rightly (44%), where always saying “no selectivity” gets 25.", "The hydroxylated Si₃N₄ slab isn't in its lowest form. The values here count from the slab as it was prepared, unless they say otherwise."], "binding": {"value": {"quantity": "adsorption energy, which is negative where it binds. With its sign turned it's the barrier to desorption, if none lies in the way of adsorption", "eV": {"r²SCAN+rVV10": -0.06, "HSE06-D3(BJ)": -0.06, "optB88-vdW": -0.07, "rev-vdW-DF2": -0.04}, "agreement": "The slab's 4 methods with dispersion agree on the sign, and span 0.03 eV, about a value near zero."}, "held_by": "no bond or hydrogen bond, going by distances", "shortest_distances_Å": {"its H to the face's O": 2.75}, "states": {"the surface alone": {"bonded_neighbours_Å": {"O135": "H138 0.97, Si87 1.63", "F154": "Mo150 1.84"}, "bader_charges_e": {"O135": -1.46, "F154": -0.56}, "gap_eV": {"r²SCAN+rVV10": 0.58, "HSE06-D3(BJ)": 1.38}, "band_edges_from_the_vacuum_eV": {"r²SCAN+rVV10": {"highest_filled": -6.78, "lowest_empty": -6.19}, "HSE06-D3(BJ)": {"highest_filled": -7.39, "lowest_empty": -6.01}}, "dipole_e_Å": -1.34}, "the free molecule": {"bonded_neighbours_Å": {"H156": "H157 0.74", "H157": "H156 0.74"}, "bader_charges_e": {"H156": 0.0, "H157": 0.0}, "homo_lumo_gap_eV": {"r²SCAN+rVV10": 10.91, "HSE06-D3(BJ)": 11.49}}, "the bound molecule": {"bonded_neighbours_Å": {"O135": "H138 0.97, Si87 1.63", "F154": "Mo150 1.85", "H156": "H157 0.74", "H157": "H156 0.74"}, "bader_charges_e": {"O135": -1.46, "F154": -0.57, "H156": 0.0, "H157": 0.01, "sum over the atoms from the gas": 0.0}, "gap_eV": {"r²SCAN+rVV10": 0.42, "HSE06-D3(BJ)": 1.2}, "dipole_e_Å": -1.27}}, "vibrations": {"method": "r²SCAN+rVV10, harmonic, with imaginary wavenumbers written as negative", "moving_atoms": "H2", "zero_point_energy_less_the_reactants_eV": 0.05, "wavenumbers_per_cm": [4393, 270, 236, 155, 115, 85]}, "positions_Å": "Si87 -5.05 6.00 13.02; O135 -4.53 5.18 14.33; H138 -4.71 4.22 14.26; Mo150 -1.71 8.49 16.06; F154 -2.50 6.82 16.14; H156 -5.66 7.37 16.57; H157 -5.29 6.73 16.46"}, "reactions": [{"sort": "transfer of its hydrogen to the fragment's F", "equation": "MoF₅* + H₂ → MoHF₄* + HF", "reacting_bonds": {"where_the_path's_search_began": "at the grafted Mo, with the molecule's hydrogen going straight to the F", "bonds_to_form": ["H157–F154", "Mo150–H156"], "bonds_to_break": ["H156–H157"], "bonds_free_to_break_or_stay": ["Mo150–F154"]}, "outcome": "One saddle was found on the path.", "values": [{"quantity": "barrier, from the bound molecule to the highest saddle", "eV": {"r²SCAN+rVV10": 1.38, "HSE06-D3(BJ)": 1.46, "optB88-vdW": 1.52, "rev-vdW-DF2": 1.45}, "agreement": "The slab's 4 methods with dispersion span 0.14 eV, or 10% of r²SCAN+rVV10's value."}, {"quantity": "energy of the highest saddle, from the reactants apart", "eV": {"r²SCAN+rVV10": 1.32, "HSE06-D3(BJ)": 1.4, "optB88-vdW": 1.44, "rev-vdW-DF2": 1.41}, "agreement": "The slab's 4 methods with dispersion agree on the sign, and span 0.12 eV, or 9% of r²SCAN+rVV10's value."}, {"quantity": "reaction energy with all the products on the surface, from the reactants apart", "eV": {"r²SCAN+rVV10": 0.59, "HSE06-D3(BJ)": 0.42, "optB88-vdW": 0.75, "rev-vdW-DF2": 0.72}, "agreement": "The slab's 4 methods with dispersion agree on the sign, and span 0.33 eV, or 56% of r²SCAN+rVV10's value."}, {"quantity": "reaction energy with the by-product in the gas, from the reactants apart", "eV": {"r²SCAN+rVV10": 1.22, "HSE06-D3(BJ)": 0.9, "optB88-vdW": 1.37, "rev-vdW-DF2": 1.32}, "agreement": "The slab's 4 methods with dispersion agree on the sign, and span 0.47 eV, or 39% of r²SCAN+rVV10's value."}, {"quantity": "desorption energy of the by-product, which includes the surface's relaxation afterwards, with no barrier searched for", "eV": {"r²SCAN+rVV10": 0.63, "HSE06-D3(BJ)": 0.48, "optB88-vdW": 0.62, "rev-vdW-DF2": 0.6}, "agreement": "The slab's 4 methods with dispersion agree on the sign, and span 0.15 eV, or 24% of r²SCAN+rVV10's value."}], "notes": ["HSE06-D3(BJ)'s values are less sure, since the program warned of the surface after the step (dispersion reference change)."], "states": [{"state": "the path's start", "is": "a minimum", "energy_eV": -0.06, "lengths_Å": {"H157–F154": 2.81, "Mo150–H156": 4.14, "H156–H157": 0.74, "Mo150–F154": 1.85}, "bonded_neighbours_Å": {"Mo150": "O141 1.82, F155 1.83, F153 1.84, F151 1.84, F154 1.85, F152 1.89", "F154": "Mo150 1.85", "H156": "H157 0.74", "H157": "H156 0.74"}, "bader_charges_e": {"Mo150": 3.17, "F154": -0.57, "H156": 0.0, "H157": 0.01, "sum over the atoms from the gas": 0.0}, "gap_eV": {"r²SCAN+rVV10": 0.42, "HSE06-D3(BJ)": 1.2}, "dipole_e_Å": -1.27}, {"state": "the saddle", "is": "a saddle", "energy_eV": 1.32, "lengths_Å": {"H157–F154": 1.16, "Mo150–H156": 1.86, "H156–H157": 0.99, "Mo150–F154": 2.2}, "angles_deg": {"H156–H157–F154": 147, "Mo150–F154–H157": 67, "H157–H156–Mo150": 86, "F154–Mo150–H156": 60}, "imaginary_wavenumber_per_cm": 734, "bonded_neighbours_Å": {"Mo150": "O141 1.80, F151 1.83, F153 1.84, F155 1.87, F152 1.90, F154 2.20, H156 1.86, H157 2.05", "F154": "H157 1.16, Mo150 2.20", "H156": "H157 0.99, Mo150 1.86", "H157": "H156 0.99, F154 1.16, Mo150 2.05"}, "bader_charges_e": {"Mo150": 3.0, "F154": -0.65, "H156": -0.27, "H157": 0.49}, "gap_eV": {"r²SCAN+rVV10": 0.7, "HSE06-D3(BJ)": 1.52}, "dipole_e_Å": -1.16}, {"state": "the path's end", "is": "a minimum", "energy_eV": 0.59, "lengths_Å": {"H157–F154": 1.0, "Mo150–H156": 1.67, "H156–H157": 2.67, "Mo150–F154": 2.46}, "bonded_neighbours_Å": {"Mo150": "H156 1.67, O141 1.83, F151 1.83, F153 1.84, F155 1.90, F152 1.93, F154 2.46", "F154": "H157 1.00, Mo150 2.46", "H156": "Mo150 1.67", "H157": "F154 1.00"}, "bader_charges_e": {"Mo150": 2.86, "F154": -0.76, "H156": -0.14, "H157": 0.74}, "gap_eV": {"r²SCAN+rVV10": 1.29, "HSE06-D3(BJ)": 2.23}, "dipole_e_Å": -1.35}, {"state": "the surface after the step", "is": "a minimum", "lengths_Å": {"Mo150–H156": 1.66}, "bonded_neighbours_Å": {"Mo150": "H156 1.66, O141 1.81, F153 1.83, F151 1.85, F155 1.89, F152 1.94", "H156": "Mo150 1.66"}, "bader_charges_e": {"Mo150": 2.82, "H156": -0.14}, "gap_eV": {"r²SCAN+rVV10": 1.04, "HSE06-D3(BJ)": 1.94}, "band_edges_from_the_vacuum_eV": {"r²SCAN+rVV10": {"highest_filled": -6.6, "lowest_empty": -5.57}, "HSE06-D3(BJ)": {"highest_filled": -7.2, "lowest_empty": -5.27}}, "dipole_e_Å": -1.2}, {"state": "the leaving gas", "is": "a molecule of HF", "lengths_Å": {"H157–F154": 0.92}, "bonded_neighbours_Å": {"F154": "H157 0.92", "H157": "F154 0.92"}, "bader_charges_e": {"F154": -0.72, "H157": 0.72}, "homo_lumo_gap_eV": {"r²SCAN+rVV10": 9.74, "HSE06-D3(BJ)": 10.74}}], "vibrations_at_its_top": {"method": "r²SCAN+rVV10, harmonic, with imaginary wavenumbers written as negative", "moving_atoms": "H2F2", "zero_point_energy_less_the_reactants_eV": 0.12, "wavenumbers_per_cm": [1920, 1784, 1177, 1090, 599, 596, 446, 297, 201, 185, 155, -706]}, "positions_Å": {"the saddle": "Mo150 -1.72 8.61 16.05; F154 -2.19 6.47 15.85; H156 -3.47 8.02 16.32; H157 -3.12 7.11 16.13", "the surface after the step": "O141 -2.31 8.54 14.35; Mo150 -1.26 9.32 15.59; F151 -1.06 8.59 17.28; F152 -0.10 7.81 15.22; F153 0.22 10.36 15.93; F155 -1.99 10.98 15.05; H156 -2.69 9.51 16.41"}}], "rates": {"about": "Rates are by transition-state theory, from each named method's energies on r²SCAN+rVV10's structures, with a value for each temperature. The spread is the range of the methods' logarithms. rev-vdW-DF2 and optB88-vdW are close kin, so their agreement shows little. Gases are ideal, with their translation, rigid rotation, symmetry number and spin. Calculated vibrations are r²SCAN+rVV10's harmonic ones, of the whole molecule and of the surface's light atoms that it engages. A small imaginary one counts as real, and any under 50 cm⁻¹ is raised to that. Every site is taken to cover 0.2 nm², to match the calculated one, to ignore its neighbours and to trap each molecule that strikes it while it's empty. Desorption follows from that by detailed balance. “At once” marks a constant over kT/h, about 10¹³ s⁻¹, where this theory fails and no spread is given. A reaction's rate is how fast an unreacted site is converted for good, if that were its only reaction. A product can fall back until its by-product leaves, or until a further step uses it up, which is assumed to take a second. Only the time that a site spends unreacted is counted, so a rate can exceed that step's. The rate includes the wait for a molecule, so it can't exceed the collisions, and methods that all reach that limit may still differ on the barrier. Tunnelling, other conformers and a weakly bound molecule's free gliding are left out, so the spread isn't the whole error. These are single steps on an ideal face, and not rates of growth.", "celsius": [150, 250, 350, 450], "gas_pressure_Pa": 10, "log10_collisions_with_a_site_per_second": [5.3, 5.2, 5.2, 5.1], "the_whole_molecule": {"vibrations": "calculated", "entropy_of_adsorption_J_per_mol_K_at_250_C_and_1_bar": -70, "desorption": {"log10_prefactor_per_second_at_250_C": 12.6, "log10_rate_constant_per_second": {"r²SCAN+rVV10": ["at once", 12.9, 12.9, 12.8], "rev-vdW-DF2": ["at once", "at once", 13.0, 13.0], "optB88-vdW": [12.8, 12.8, 12.8, 12.7], "HSE06-D3(BJ)": ["at once", 12.9, 12.9, 12.8], "spread": [null, null, 0.2, 0.3]}}, "log10_share_of_sites_taken_if_it_did_not_react": {"r²SCAN+rVV10": [-7.7, -7.7, -7.7, -7.7], "rev-vdW-DF2": [-8.0, -7.9, -7.9, -7.8], "optB88-vdW": [-7.6, -7.6, -7.6, -7.6], "HSE06-D3(BJ)": [-7.7, -7.7, -7.7, -7.7], "spread": [0.4, 0.3, 0.3, 0.2]}}, "reactions": [{"equation": "MoF₅* + H₂ → MoHF₄* + HF", "vibrations": "calculated", "over_its_transition_state_from_the_bound_molecule": {"log10_prefactor_per_second_at_250_C": 9.9, "arrhenius_activation_energy_eV_at_250_C": {"r²SCAN+rVV10": 1.36, "rev-vdW-DF2": 1.43, "optB88-vdW": 1.49, "HSE06-D3(BJ)": 1.44}, "log10_rate_constant_per_second": {"r²SCAN+rVV10": [-6.4, -3.2, -1.2, 0.4], "rev-vdW-DF2": [-7.2, -3.9, -1.7, -0.1], "optB88-vdW": [-7.9, -4.5, -2.2, -0.6], "HSE06-D3(BJ)": [-7.3, -4.0, -1.8, -0.2], "spread": [1.5, 1.3, 1.0, 1.0]}}, "log10_reverse_rate_constant_per_second": {"r²SCAN+rVV10": [5.3, 6.8, 7.8, 8.6], "rev-vdW-DF2": [5.8, 7.2, 8.2, 8.9], "optB88-vdW": [5.7, 7.1, 8.1, 8.8], "HSE06-D3(BJ)": [2.3, 4.4, 5.8, 6.8], "spread": [3.5, 2.8, 2.4, 2.1]}, "desorption_of_its_by_product": {"log10_prefactor_per_second_at_250_C": 16.0, "arrhenius_activation_energy_eV_at_250_C": {"r²SCAN+rVV10": 0.58, "rev-vdW-DF2": 0.55, "optB88-vdW": 0.57, "HSE06-D3(BJ)": 0.43}, "log10_rate_constant_per_second": {"r²SCAN+rVV10": [9.0, 10.4, 11.3, 11.9], "rev-vdW-DF2": [9.5, 10.7, 11.6, 12.2], "optB88-vdW": [9.2, 10.5, 11.4, 12.0], "HSE06-D3(BJ)": [10.9, 11.8, 12.5, 13.0], "spread": [1.9, 1.4, 1.2, 1.1]}}, "log10_chance_that_a_colliding_molecule_reacts_before_it_leaves": {"r²SCAN+rVV10": [-19.3, -16.2, -14.0, -12.4], "rev-vdW-DF2": [-20.4, -17.0, -14.7, -13.1], "optB88-vdW": [-20.8, -17.3, -15.0, -13.3], "HSE06-D3(BJ)": [-20.3, -16.9, -14.7, -13.0], "spread": [1.5, 1.1, 1.0, 0.9]}, "log10_rate_per_site_per_second": {"r²SCAN+rVV10": [-14.1, -11.0, -8.8, -7.3], "rev-vdW-DF2": [-15.1, -11.8, -9.6, -7.9], "optB88-vdW": [-15.5, -12.1, -9.8, -8.2], "HSE06-D3(BJ)": [-15.0, -11.7, -9.5, -7.9], "spread": [1.4, 1.1, 1.0, 0.9]}}]}, "run_times": ["r²SCAN+rVV10 relaxation, with the learned potential PET-MAD choosing the steps, 7 runs (155 to 157 atoms): 45 to 361 s each on 16 vCPUs (AMD EPYC, Intel Xeon).", "r²SCAN+rVV10 single point, with a search for lower electronic states, 10 runs (155 to 157 atoms): 107 to 287 s each on 16 vCPUs (AMD EPYC, Intel Xeon).", "r²SCAN+rVV10 relaxation of a molecule in the DFT code, with the learned potential PET-MAD choosing the steps, 2 runs (2 atoms): 11 to 14 s each on 8 vCPUs (AMD EPYC).", "r²SCAN+rVV10 single point of a molecule in the DFT code, with a search for lower electronic states, 2 runs (2 atoms): 14 to 33 s each on 8 vCPUs (AMD EPYC, Intel Xeon).", "search for the step's paths with the learned potential PET-MAD and D3(BJ) (157 atoms): 1,319 s on 32 vCPUs (AMD EPYC).", "first guesses at the step's saddles with the learned potential PET-MAD and D3(BJ) (157 atoms): 486 s on 16 vCPUs (AMD EPYC).", "searches for saddles and their ends with a learned potential, and not DFT, 3 runs (157 atoms): 30 to 105 s each on one shared H100.", "turning groups about their bonds, with no energies: 3 s on 4 vCPUs (AMD EPYC).", "checks of the proposed structures with the learned potential PET-MAD and D3(BJ) (157 atoms): 362 s on 8 vCPUs (Intel Xeon).", "r²SCAN+rVV10 search for saddles and their ends in the DFT code, with the learned potential PET-MAD choosing the steps (157 atoms): 3,871 s on 32 vCPUs (Intel Xeon).", "anneals by molecular dynamics, and relaxations with a learned potential, and not DFT (155 atoms): 76 s on one shared H100.", "rev-vdW-DF2 single point of a molecule in the DFT code, with a search for lower electronic states, 2 runs (2 atoms): 11 s each on 8 vCPUs (AMD EPYC).", "optB88-vdW single point of a molecule in the DFT code, with a search for lower electronic states, 2 runs (2 atoms): 9 to 11 s each on 8 vCPUs (AMD EPYC).", "HSE06-D3(BJ) single point of a molecule in the DFT code, with a search for lower electronic states, 2 runs (2 atoms): 12 to 13 s each on 8 vCPUs (AMD EPYC).", "rev-vdW-DF2 single point, with a search for lower electronic states (155 atoms): 61 s on 16 vCPUs (AMD EPYC).", "optB88-vdW single point, with a search for lower electronic states (155 atoms): 70 s on 16 vCPUs (AMD EPYC).", "HSE06-D3(BJ) single point, with a search for lower electronic states (155 atoms): 421 s on 16 vCPUs (Intel Xeon).", "rev-vdW-DF2 single points on 4 structures in the DFT code, with a search for lower electronic states (157 atoms): 281 s on 16 vCPUs (AMD EPYC).", "optB88-vdW single points on 4 structures in the DFT code, with a search for lower electronic states (157 atoms): 311 s on 16 vCPUs (AMD EPYC).", "HSE06-D3(BJ) single points on 4 structures in the DFT code, with a search for lower electronic states (157 atoms): 91 s on one H100.", "r²SCAN+rVV10 force constants by finite differences in the DFT code, 7 runs (155 to 157 atoms): 173 to 1,068 s each on 16 vCPUs (AMD EPYC, Intel Xeon).", "r²SCAN+rVV10 force constants by finite differences in the DFT code, 2 runs (2 atoms): 23 to 109 s each on 8 vCPUs (AMD EPYC, Intel Xeon)."]}